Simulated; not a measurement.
{"material": "amorphous SiO₂/largely crystalline HfO₂ with an oxide layer of 50% Gd and 50% Yb", "family": "dipole layers between amorphous silica and largely crystalline hafnia", "design": {"dopant": "Gd", "codopant": "Yb", "share": 50}, "added_cations_1e14_per_cm2": {"Gd": 3.63, "Yb": 3.63}, "method": "Learned potentials made this structure. NEP89 quenched the two films, and PET-MAD relaxed them, and then, with every mass set to 25 u, melted the middle of the stack at 5000 K, held it at 3200 K for 4.5 ps, cooled it to 1400 K in 9 ps and then to 100 K, and relaxed it. r²SCAN in VASP at 420 eV (PAW, Γ point, dipole correction) then relaxed it for up to 12 steps, towards 0.12 eV/Å. Atoms tagged 0 stayed where the potentials put them, and those tagged 2 moved as one body. A threshold shift is the vacuum step of a blank, which is the same stack with a layer of HfO₂, less this stack's. The learned potential is poor for open 4f shells, so it melted Y in place of Gd, and only the DFT relaxation tells the two apart. There Gd is trivalent, with its 4f electrons held in the core, so their levels are left out of the gap. The learned potential is poor for open 4f shells, so it melted Lu in place of Yb, and only the DFT relaxation tells the two apart. There Yb is trivalent, with its 4f electrons held in the core, so their levels are left out of the gap. Our DFT code has no PAW file of Eu, Gd or Yb with 4f in the core, so VASP calculated these cells. The undoped ones are our DFT code's.", "check_against_measurements": "This method missed its check: for six elements, differences between mean shifts were 0.32 V off, where 0.25 was allowed and predicting no change gives 0.44. That supports a large change's direction, and not its size. The other quantities are unchecked. Measured with Gd alone, in other stacks: about −0.35 V from a cap of unknown dose, though +0.11 V without the gate's silicon overlayer (Caraveo-Frescas et al., Applied Physics Letters, 2012). No measured shift was compared for Yb.", "limits": "There is no silicon channel, gate metal or fixed charge, and the layer was put at the interface by hand. The potentials have no explicit long-range electrostatics. PET-MAD's energies favour large dipoles more than r²SCAN's do, so it probably exaggerates differences between layers. The slab's free faces can set its gap. The melt's height is fixed by an assumed volume for each oxide, which the added thickness mostly repeats.", "note": "This is one small glass. Its step scatters from glass to glass by 0.6 to 1.2 V, depending on the layer, so only the mean of many is a prediction. A state's shares are of its weight inside VASP's PAW spheres, and another division would give other shares.", "zero_of_the_shifts": "The blank only adds HfO₂ to HfO₂, which should shift nothing, yet its vacuum step lies 0.26 ± 0.05 V from that of the stack with no layer, for an unknown cause. So the zero of these shifts is unsure by about that much, and those from the blank were mostly more negative than the measured ones.", "threshold_shift_of_all_cells_V": {"mean": -0.424, "standard_error": 0.083, "cells": 128, "mean_from_the_stack_with_no_layer": -0.159}, "r2SCAN": {"vacuum_step_hafnia_less_silica_eV": -0.775, "slab_gap_eV": 4.178, "highest_filled_state_shares": {"O": 0.92, "Si": 0.01, "Hf": 0.05, "Yb": 0.02, "Gd": 0.0}, "lowest_empty_state_shares": {"O": 0.29, "Si": 0.08, "Hf": 0.18, "Yb": 0.12, "Gd": 0.32}, "threshold_shift_V": -0.851, "largest_force_left_eV_per_angstrom": 0.481, "dopants": {"Gd": {"effective_coordination_number": 4.83, "oxygen_bond_angstrom": 2.254, "share_of_its_oxygens_on_Si": 0.58, "share_of_its_oxygens_on_Hf": 0.47}, "Yb": {"effective_coordination_number": 5.61, "oxygen_bond_angstrom": 2.218, "share_of_its_oxygens_on_Si": 0.41, "share_of_its_oxygens_on_Hf": 0.59}}, "Si_O_Si_bridges": 41, "oxygens_on_one_Si": 14, "O_O_bonds": 0}, "structure_from_the_learned_potentials": {"cell_angstrom": [10.5, 10.5, 29.0], "elements": "O Si O O O O O O O O O O O Si Si Si O O Si Si O O O O Si Si O Si Si O Si O Si O O O O Si O Si Si O O O Si O O O O O Si O O O O O O O Si O Si O Si O O Si Si Si Si O O O O Hf O O O Hf O O O Hf O O Hf O O Hf Hf O O Hf O O O O Hf O O O O Hf Hf O Hf O Hf Hf O Hf O O O Hf O O Hf O O Hf O O O Hf Hf O Hf O O O O Hf Hf O O Hf O O O O O Hf O O Yb O Gd Gd O O O O O O O O Yb O O Gd Yb Yb O Gd", "tags": "10011000111011110011001000001110011011000111110101101001111000011100110012112122211122112221111112212122222121121222112122112111221221122111222111111111111111111111", "positions_angstrom": [[4.422, 9.99, 13.159], [8.002, 7.991, 6.03], [7.133, 3.147, 7.4], [8.035, 6.485, 9.508], [9.991, 3.691, 14.282], [8.863, 3.274, 5.493], [6.727, 7.056, 5.643], [1.797, 2.548, 8.479], [1.488, 8.209, 9.398], [0.272, 1.649, 15.87], [6.022, 4.871, 13.847], [3.029, 1.208, 6.566], [0.842, 9.221, 11.691], [4.351, 0.509, 11.912], [1.668, 2.401, 11.95], [10.264, 2.106, 14.352], [7.755, 9.486, 5.368], [6.931, 1.698, 5.144], [6.809, 6.004, 14.813], [2.143, 5.705, 12.353], [6.109, 5.636, 7.776], [7.339, 0.576, 7.504], [0.61, 2.46, 10.7], [2.779, 5.827, 8.381], [5.842, 5.8, 6.189], [6.678, 1.872, 8.271], [9.803, 2.257, 7.948], [6.895, 0.259, 5.945], [4.688, 8.959, 9.463], [9.239, 4.359, 16.758], [9.623, 4.956, 15.295], [10.271, 7.116, 8.161], [10.006, 3.238, 6.63], [2.117, 5.887, 10.757], [3.425, 6.066, 13.256], [5.298, 10.439, 5.948], [5.927, 5.56, 10.508], [6.995, 1.699, 11.448], [10.113, 4.796, 7.076], [2.876, 5.554, 6.781], [8.895, 7.682, 8.819], [7.04, 1.896, 9.815], [7.704, 3.044, 11.986], [6.0, 8.018, 9.189], [0.472, 9.254, 10.114], [1.906, 8.907, 14.107], [8.03, 8.326, 7.614], [6.369, 7.474, 14.199], [1.516, 6.285, 6.196], [5.41, 1.774, 12.004], [0.716, 8.352, 13.113], [4.183, 9.732, 8.113], [7.545, 0.278, 11.917], [0.881, 2.665, 5.981], [4.234, 6.1, 6.058], [9.43, 8.732, 9.927], [1.879, 7.269, 18.114], [4.738, 10.143, 10.572], [2.48, 6.921, 9.578], [3.01, 3.944, 6.588], [10.464, 6.344, 6.737], [6.355, 4.455, 5.373], [4.367, 0.51, 7.151], [0.444, 5.87, 15.525], [0.532, 0.239, 9.397], [6.382, 6.399, 9.224], [2.219, 2.569, 6.9], [7.271, 3.165, 5.788], [0.478, 1.856, 9.134], [3.772, 7.756, 10.036], [9.401, 7.14, 5.731], [5.075, 1.674, 8.054], [7.318, 9.957, 19.941], [9.001, 10.104, 23.428], [3.699, 10.002, 19.468], [9.742, 8.58, 13.678], [5.501, 8.64, 22.035], [0.233, 8.61, 18.513], [2.001, 0.863, 21.848], [2.002, 3.388, 22.037], [7.252, 0.897, 23.804], [2.232, 5.857, 16.404], [3.213, 4.386, 15.671], [9.011, 7.394, 18.257], [7.25, 7.522, 22.325], [3.749, 6.148, 23.796], [3.844, 1.811, 14.945], [3.709, 3.338, 18.637], [2.002, 10.105, 23.43], [3.752, 8.956, 23.856], [8.999, 0.857, 21.845], [5.553, 0.732, 19.667], [7.218, 1.938, 20.202], [2.104, 4.662, 18.065], [7.219, 2.205, 16.137], [5.751, 9.958, 17.967], [8.68, 0.902, 16.347], [3.751, 0.898, 23.8], [2.001, 8.638, 22.038], [9.016, 9.922, 17.898], [5.502, 6.114, 21.843], [2.0, 5.962, 19.764], [3.751, 2.273, 22.329], [9.001, 3.383, 22.04], [5.501, 4.857, 23.425], [7.248, 3.707, 23.855], [3.75, 7.524, 22.327], [8.972, 6.004, 19.767], [7.25, 8.956, 23.852], [7.246, 8.576, 18.533], [3.642, 4.697, 20.135], [0.252, 3.704, 23.855], [7.401, 4.887, 19.393], [5.502, 10.106, 23.428], [9.003, 8.635, 22.037], [0.248, 6.146, 23.805], [8.955, 0.796, 19.735], [3.689, 7.213, 20.126], [9.004, 6.107, 21.844], [2.008, 0.64, 19.624], [1.995, 6.112, 21.846], [3.752, 3.707, 23.855], [0.094, 4.847, 19.617], [3.806, 8.67, 17.826], [0.251, 7.518, 22.33], [1.729, 9.816, 17.687], [5.396, 5.968, 19.667], [6.735, 5.658, 16.34], [0.252, 8.954, 23.856], [7.25, 6.148, 23.796], [7.212, 7.309, 20.192], [2.001, 4.856, 23.428], [7.25, 2.27, 22.33], [0.317, 7.349, 20.194], [5.124, 4.673, 18.135], [0.252, 2.27, 22.329], [5.501, 3.39, 22.034], [2.113, 2.027, 18.163], [5.488, 7.491, 18.273], [0.234, 2.026, 20.133], [5.504, 0.864, 21.848], [9.001, 4.855, 23.428], [0.249, 0.895, 23.8], [8.97, 2.015, 18.11], [4.087, 8.102, 14.241], [8.43, 5.701, 14.366], [7.314, 5.036, 12.057], [5.479, 0.846, 16.143], [7.315, 10.082, 15.643], [0.936, 6.715, 12.821], [0.981, 1.757, 13.313], [3.595, 7.256, 16.156], [3.945, 9.705, 16.059], [9.04, 1.063, 14.249], [5.248, 2.036, 18.079], [2.932, 1.4, 11.721], [4.095, 3.778, 14.004], [0.252, 10.017, 19.891], [2.162, 3.949, 12.474], [2.23, 0.368, 15.396], [7.083, 3.898, 17.494], [0.255, 3.232, 18.23], [3.769, 1.968, 20.21], [7.872, 9.537, 13.612]]}, "structure_after_r2SCAN": {"cell_angstrom": [10.5, 10.5, 29.0], "elements": "O Si O O O O O O O O O O O Si Si Si O O Si Si O O O O Si Si O Si Si O Si O Si O O O O Si O Si Si O O O Si O O O O O Si O O O O O O O Si O Si O Si O O Si Si Si Si O O O O Hf O O O Hf O O O Hf O O Hf O O Hf Hf O O Hf O O O O Hf O O O O Hf Hf O Hf O Hf Hf O Hf O O O Hf O O Hf O O Hf O O O Hf Hf O Hf O O O O Hf Hf O O Hf O O O O O Hf O O Yb O Gd Gd O O O O O O O O Yb O O Gd Yb Yb O Gd", "tags": "10011000111011110011001000001110011011000111110101101001111000011100110012112122211122112221111112212122222121121222112122112111221221122111222111111111111111111111", "positions_angstrom": [[4.269, 10.314, 13.214], [8.002, 7.991, 6.03], [7.133, 3.147, 7.4], [8.005, 6.515, 9.509], [9.214, 3.923, 13.772], [8.863, 3.274, 5.493], [6.727, 7.056, 5.643], [1.797, 2.548, 8.479], [1.492, 8.243, 9.359], [-0.525, 2.178, 15.588], [5.527, 5.033, 13.41], [3.029, 1.208, 6.566], [0.719, 9.335, 11.613], [4.072, 0.671, 11.849], [1.342, 2.484, 11.917], [9.577, 2.342, 13.978], [7.755, 9.486, 5.368], [6.931, 1.698, 5.144], [6.172, 6.156, 14.453], [1.638, 5.781, 12.313], [6.109, 5.636, 7.776], [7.339, 0.576, 7.504], [0.388, 2.538, 10.595], [2.779, 5.827, 8.381], [5.842, 5.8, 6.189], [6.678, 1.872, 8.271], [9.803, 2.257, 7.948], [6.895, 0.259, 5.945], [4.605, 8.971, 9.494], [8.589, 4.656, 16.328], [9.011, 5.186, 14.874], [10.271, 7.116, 8.161], [10.006, 3.238, 6.63], [2.043, 5.924, 10.76], [2.661, 6.16, 13.536], [5.298, 10.439, 5.948], [5.859, 5.554, 10.434], [6.748, 1.643, 11.37], [10.113, 4.796, 7.076], [2.876, 5.554, 6.781], [8.895, 7.682, 8.819], [7.052, 1.974, 9.791], [7.547, 2.836, 12.088], [5.968, 8.074, 9.239], [0.452, 9.301, 10.026], [1.347, 8.866, 14.035], [8.03, 8.326, 7.614], [5.681, 7.653, 14.012], [1.516, 6.285, 6.196], [5.131, 1.911, 11.728], [0.251, 8.419, 12.917], [4.183, 9.732, 8.113], [7.044, 0.126, 11.722], [0.881, 2.665, 5.981], [4.234, 6.1, 6.058], [9.414, 8.784, 9.86], [0.991, 7.523, 17.513], [4.377, 10.137, 10.609], [2.442, 6.922, 9.564], [3.01, 3.944, 6.588], [10.464, 6.344, 6.737], [6.355, 4.455, 5.373], [4.367, 0.51, 7.151], [-0.079, 5.948, 14.984], [0.568, 0.263, 9.307], [6.348, 6.442, 9.212], [2.219, 2.569, 6.9], [7.271, 3.165, 5.788], [0.451, 1.869, 9.088], [3.752, 7.706, 10.032], [9.401, 7.14, 5.731], [5.075, 1.674, 8.054], [6.614, 10.417, 19.391], [8.265, 10.57, 22.855], [2.998, 10.43, 19.084], [9.237, 8.654, 13.325], [4.765, 9.107, 21.462], [-0.489, 8.992, 18.064], [1.265, 1.33, 21.275], [1.266, 3.855, 21.463], [6.516, 1.364, 23.231], [1.656, 6.157, 15.943], [2.81, 4.548, 15.748], [8.31, 7.787, 17.683], [6.514, 7.988, 21.751], [3.014, 6.614, 23.222], [3.149, 2.106, 14.612], [2.996, 3.749, 17.954], [1.266, 10.572, 22.856], [3.016, 9.422, 23.282], [8.263, 1.324, 21.272], [4.81, 1.16, 19.139], [6.465, 2.404, 19.632], [1.287, 4.981, 17.564], [6.537, 2.433, 15.578], [4.97, 10.244, 17.566], [7.997, 1.203, 15.952], [3.016, 1.364, 23.226], [1.266, 9.105, 21.464], [8.412, 10.328, 17.509], [4.766, 6.581, 21.27], [1.208, 6.308, 19.195], [3.015, 2.739, 21.756], [8.265, 3.85, 21.466], [4.765, 5.324, 22.852], [6.512, 4.174, 23.281], [3.014, 7.99, 21.753], [8.266, 6.428, 19.223], [6.514, 9.422, 23.278], [6.597, 9.0, 18.002], [2.89, 5.168, 19.484], [-0.483, 4.171, 23.281], [6.715, 5.292, 18.969], [4.766, 10.573, 22.855], [8.267, 9.101, 21.463], [-0.487, 6.612, 23.231], [8.259, 1.172, 19.242], [2.954, 7.694, 19.431], [8.269, 6.574, 21.27], [1.284, 1.029, 19.113], [1.26, 6.578, 21.272], [3.016, 4.174, 23.281], [-0.65, 5.236, 19.102], [3.238, 8.923, 17.632], [-0.485, 7.985, 21.756], [0.992, 10.194, 17.375], [4.756, 6.292, 19.15], [6.054, 5.629, 15.915], [-0.484, 9.421, 23.283], [6.515, 6.615, 23.223], [6.576, 7.769, 19.666], [1.265, 5.322, 22.854], [6.514, 2.737, 21.757], [-0.428, 7.748, 19.674], [4.589, 4.885, 17.784], [-0.484, 2.736, 21.755], [4.765, 3.856, 21.461], [1.444, 2.287, 17.489], [4.957, 7.783, 17.775], [-0.442, 2.433, 19.554], [4.768, 1.33, 21.274], [8.265, 5.322, 22.855], [-0.487, 1.362, 23.227], [8.185, 2.401, 17.643], [3.474, 8.456, 14.191], [7.834, 6.025, 14.017], [7.22, 4.881, 11.955], [4.819, 0.977, 15.573], [6.751, 10.167, 15.481], [0.366, 6.794, 12.445], [0.451, 1.921, 13.174], [3.113, 7.464, 16.021], [3.167, 9.959, 15.787], [8.534, 1.105, 13.949], [4.534, 2.327, 17.475], [2.61, 1.495, 11.706], [3.627, 4.053, 13.966], [-0.464, 10.407, 19.478], [1.735, 4.049, 12.438], [1.481, 0.849, 15.43], [6.445, 3.973, 17.212], [-0.443, 3.575, 17.68], [3.024, 2.44, 19.618], [7.278, 9.42, 13.455]]}, "run_times": ["melt and quench of 2 cells with the learned potential PET-MAD, 64 runs (164 atoms): 2,868 to 4,470 s each on 4 vCPUs (AMD EPYC, Intel Xeon).", "r²SCAN relaxation in VASP, 128 runs (164 atoms): 917 to 5,126 s each on 16 vCPUs (AMD EPYC, Intel Xeon).", "HSE06 single point in VASP, 4 runs (164 atoms): 1,371 to 2,022 s each on 16 vCPUs (AMD EPYC, Intel Xeon)."]}